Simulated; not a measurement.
{"film": "amorphous In–Ga–Zn oxide (In:Ga:Zn = 4:1:1)", "defect": "one H in an oxygen vacancy", "method": "Plane-wave PAW DFT in VASP 6.6.1, with the potentials In_d, Ga_d_GW, Zn, O and H, at 450 eV, in a periodic amorphous cell of about 72 metal atoms, made self-consistent at the one k-point (¼, ¼, ¼). Each run begins with a rough one in PBEsol, which in a charged cell gives a BRMIX warning, as it starts from neutral atoms. Every run is a single point at a structure that r²SCAN relaxed in our DFT code, in a cell that a learned potential had quenched. A defect's structure is a minimum from a search about one site. It needn't be the lowest there, nor its charge the stable one. The cell has one defect for about 100 O, and a uniform background cancels any charge. Its O are matched to the perfect film's by the least movement, which also names any vacant site, and a distance from the defect is from the nearest of that site and its H. r²SCAN and LAK are meta-GGAs, and HSE06 is a screened hybrid. A shift is a core electron's binding energy, as XPS sees it, less its element's mean in the perfect cell. An initial-state shift has no hole, and is that of the depth of r²SCAN's 1s level, for the metals too. A shift with the hole comes from the cost in total energy of taking an electron from one atom's O 1s, In 3d, Ga 2p or Zn 2p shell and out of the cell, while the valence electrons relax, without spin, and the atoms and the other core electrons are held. That cost less the 1s level's depth is set against its mean over eight O, or two atoms of that metal, drawn at random from the perfect cell, and the difference is added to the initial-state shift. A defect's cell is aligned with the perfect one on the levels of the half of the atoms that lie furthest from the defect. The atoms described are any hydroxyl's O, the nearest metal to any H on metal and, where electrons are trapped, the nearby metal or pair of metals whose spheres gain most s electrons in r²SCAN. Beside an H, those must also match the metals that hold the electrons in our DFT code. If that leaves no O or no metal, the most changed one is added, which is that within 4 Å whose 1s level the defect moves most, up or down. In, Ga and Zn count as bonded to O within 2.65, 2.35 and 2.5 Å, and to H within 2.45, 2.2 and 2.25, and H to O within 1.3.", "film's_making": "The film is modelled by 7 cubic, periodic and stoichiometric cells of 174 atoms, with no surface and no hydrogen of their own. A learned potential cooled each from a melt, at 10 K/ps from 1,900 to 700 K, at no pressure. 1 more of this film's cells was dropped for beginning to crystallise. r²SCAN relaxed the cells to zero pressure, though a cube keeps a shear stress of about 1 GPa, and aged them: it put a vacancy (neutral, and +2) or a proton at each O, or a hydride beside each metal atom, relaxed, undid that and relaxed again, and kept any form that was over 0.04 eV lower with no O–O or metal–metal bond. A wider search can still find lower ones. A sputtered or ALD film isn't made so, and its structure may differ.", "known_errors": "An initial-state shift can have the wrong sign beside a defect: in our first 450 or so defects, r²SCAN's hole added 0.4 to 1.0 eV at a hydroxyl, and took 0.3 to 1.0 eV from a metal with trapped electrons, 0.2 ± 0.1 from a hydride's metal and 0.1 ± 0.2 from an O beside a vacancy. Beside a charged defect that was alone, with no free carriers, the shifts would be roughly 0.2 eV higher for each positive charge and lower for each negative one, which can be 100% of them, and that isn't added. The few drawn atoms leave the zero of the shifts with a hole unsure by about 0.04 eV, or 8% of a shift of 0.5 eV. In five defects' cells, a cutoff of 600 eV or four k-points moved r²SCAN's shifts by at most 0.01 eV, or 2% of their mean size. Between gases, such shifts were within about 5% of those of PySCF with all electrons, though each metal had only two or three gases. No larger cell was tried, and no second code has repeated a film.", "lab_check": "Against hydroxyls' measured O 1s shifts in eight crystalline hydroxides and oxyhydroxides, r²SCAN's were 14% (0.16 eV) off on average, mostly too small, which passes our bar of 25%. LAK's and HSE06's were 12% off. In amorphous InGaZnO₄, ZnGa₂O₄ and ZnAl₂O₄, seven separations of O 1s from a metal's line, less the same in that metal's own oxide, were 92% (0.23 eV) off in r²SCAN, which misses that bar, though the sources themselves scatter by 0.1 to 0.3 eV. The shifts of metal–metal bonds in GaSe and InSe had the right sign and were 33% too small, but are too few for a test. No shift at a vacancy or a hydride was checked.", "series": "XPS shifts: single H atoms in oxygen vacancies in amorphous In–Ga–Zn oxide (In:Ga:Zn = 4:1:1)", "cell": {"name": "cell 2, site 167", "atoms_with_no_defect": "In48 Ga12 Zn12 O102", "side_Å": 13.23, "film's_density_g/cm³": 6.37}, "charge": "−1", "hydrogen_is": "H on metal", "metals_about_the_vacant_site_in_the_perfect_film": "In2Ga", "atoms_within_4_Å_of_the_defect_or_described_below,_by_their_numbers_in_this_cell,_xyz_in_Å": "the vacant site: 0.88 -3.38 -0.10; H 173: 0.00 0.00 0.00; Ga 56: -1.23 0.65 0.71; In 45: -0.13 -4.12 1.08; In 21: 2.16 -2.32 0.59; O 125: 0.62 -1.82 -1.16; In 29: 1.33 0.26 -1.46; In 33: 1.47 -3.62 -2.14; O 89: 0.79 1.31 1.98; O 134: -2.58 -0.38 -0.15; O 97: 3.27 -3.01 -1.18; O 88: -1.28 2.41 0.18; O 75: 1.00 -5.71 -1.52; O 105: 2.84 -0.28 0.19; In 5: -1.52 -2.09 -1.30; O 111: -1.96 -2.98 0.72; O 117: 1.71 2.27 -0.93; O 145: -1.76 0.39 2.46; O 116: -0.49 -3.49 -2.90; O 127: 1.50 -1.55 2.45; O 155: 0.14 1.17 -3.02; In 4: 0.69 3.09 0.85; O 144: 3.75 -3.50 1.60; O 153: 0.13 -6.23 1.58; O 119: -1.78 -5.52 -0.30; In 42: 2.57 0.30 2.28; O 122: 0.09 -4.04 3.30; In 34: -1.01 -5.46 -2.30; In 12: 1.63 6.22 0.27; Ga 55: -0.46 1.45 3.48; In 0: 4.59 -4.37 -0.21; O 106: 3.58 -6.15 0.48; O 94: 2.62 -0.52 -2.95; In 39: -3.32 -1.50 1.59; O 152: -2.48 -1.04 -2.94", "about_this_form": ["In r²SCAN this form's highest filled level lies over the conduction edge or within 0.3 eV of it, so in a larger cell the band may take its electrons.", "Its H is bonded as at charge +1, and metals nearby trap the two further electrons. Except in Ga-rich films with no In, such forms nearly always lie over their site's form at +1 in HSE06, even with the Fermi level at the conduction edge."], "atoms": [{"line": "O 1s of atom 134", "is": "the most changed O within 4 Å", "neighbours_(and_how_many_O_each_metal_has)": "Ga at 1.91 Å (3 O), In at 2.20 Å (6 O), In at 2.22 Å (5 O), In at 2.31 Å (6 O)", "from_the_defect_Å": 2.61, "in_the_perfect_film": "Ga at 1.95 Å (5 O), In at 2.15 Å (6 O), In at 2.19 Å (5 O), In at 2.31 Å (6 O)", "moved_from_there_Å": 0.16, "initial-state_shift_in_r²SCAN_eV": 0.32, "of_which_the_change_from_the_perfect_film_eV": 0.38, "shift_with_the_hole_eV": {"r²SCAN": 0.13, "LAK": 0.13, "HSE06": 0.13}}, {"line": "Ga 2p of atom 56", "is": "the nearest metal to an H on metal", "neighbours": "O at 1.83, 1.84 and 1.91 Å; H at 1.57 Å; nearest metal Ga at 2.98 Å", "from_the_defect_Å": 1.57, "in_the_perfect_film": "O at 1.84, 1.88, 1.89, 1.95 and 2.24 Å; nearest metal Ga at 2.96 Å", "moved_from_there_Å": 0.22, "initial-state_shift_in_r²SCAN_eV": -0.02, "of_which_the_change_from_the_perfect_film_eV": 0.14, "shift_with_the_hole_eV": {"r²SCAN": -0.25, "LAK": -0.23, "HSE06": -0.27}}, {"line": "In 3d of atom 45", "is": "a metal with a share of the trapped electrons", "neighbours": "O at 2.18, 2.19, 2.23 and 2.56 Å; nearest metal In at 2.95 Å", "from_the_defect_Å": 1.73, "in_the_perfect_film": "O at 2.04, 2.10, 2.13, 2.14 and 2.31 Å; nearest metal Zn at 3.09 Å", "moved_from_there_Å": 0.35, "s_electrons_gained_in_r²SCAN": 0.18, "initial-state_shift_in_r²SCAN_eV": 0.45, "of_which_the_change_from_the_perfect_film_eV": 0.2, "shift_with_the_hole_eV": {"r²SCAN": -0.27, "LAK": -0.26, "HSE06": -0.32}}], "other_atoms_within_4_Å": {"columns": "the atom (and its neighbours), its distance from the defect in Å, its initial-state shift in r²SCAN, and the change in that from the perfect film, in eV", "rows": ["In 21 (5 O) 1.79 0.24 0.39", "O 125 (In4, was In2Ga) 1.91 0.01 -0.01", "In 29 (5 O and 1 H, was 5 O) 1.99 -0.12 0.05", "In 33 (5 O) 2.14 0.38 0.08", "O 89 (In2Ga, was In2Ga2) 2.51 -0.42 -0.35", "O 97 (In4) 2.65 0.26 0.07", "O 88 (In2Ga) 2.73 -0.09 0.20", "O 75 (In4) 2.74 0.29 -0.02", "O 105 (In3Zn) 2.86 0.01 -0.10", "In 5 (6 O) 2.90 0.52 0.17", "O 111 (In4) 2.99 0.12 -0.07", "O 117 (In3) 2.99 -0.51 -0.04", "O 145 (InGa2Zn) 3.05 -0.05 0.07", "O 116 (In4) 3.12 0.37 -0.31", "O 127 (In2Ga) 3.20 -0.28 0.05", "O 155 (In3, was In4) 3.24 -0.46 -0.19", "In 4 (6 O) 3.28 -0.28 0.09", "O 144 (In3Zn) 3.33 -0.15 -0.06", "O 153 (In3Zn) 3.40 0.16 -0.08", "O 119 (In4) 3.42 0.23 -0.21", "In 42 (5 O) 3.44 -0.02 -0.15", "O 122 (InGaZn2, was InGaZn) 3.55 0.19 -0.10", "In 34 (5 O) 3.57 0.41 -0.25", "In 12 (6 O) 3.73 -0.16 0.07", "Ga 55 (5 O) 3.79 -0.04 -0.12", "In 0 (6 O) 3.84 -0.14 -0.01", "O 106 (In3Zn) 3.91 0.03 0.04", "O 94 (In2Ga) 3.98 -0.17 -0.22", "In 39 (6 O) 3.98 0.02 0.21", "O 152 (In2Ga) 3.99 0.17 0.03"]}, "initial-state_shifts_in_r²SCAN_of_the_cell's_101_O": {"mean_change_from_the_perfect_film_of_the_20_within_4_Å_eV": -0.05, "greatest_eV": {"here": 0.91, "at_the_same_sites_in_the_perfect_film": 0.87}, "number_over_+0.8_eV": {"here": 1, "at_the_same_sites_in_the_perfect_film": 1}}, "rough_addition_to_the_shifts_beside_the_defect_if_it_were_alone,_with_no_background_or_free_carriers,_as_a_point_charge_in_the_film's_calculated_static_permittivity_eV": -0.18, "mean_seconds_for_one_hole_on_16_vCPUs,_with_the_last_two_starting_from_r²SCAN's_orbitals": {"the start in PBEsol": 223, "r²SCAN": 405, "LAK": 570, "HSE06": 2410}, "run_times": ["r²SCAN ground state, with core levels and field gradients, in VASP, 2 runs (174 atoms): 553 to 924 s each on 16 vCPUs (AMD EPYC, Intel Xeon).", "single points with a core hole in r²SCAN, then LAK, then HSE06, in VASP, 3 runs (174 atoms): 2,798 to 4,574 s each on 16 vCPUs (AMD EPYC, Intel Xeon).", "LAK ground state, with core levels and field gradients, in VASP (174 atoms): 847 s on 16 vCPUs (Intel Xeon).", "HSE06 ground state, with core levels and field gradients, in VASP (174 atoms): 4,069 s on 16 vCPUs (AMD EPYC)."]}